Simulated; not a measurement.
{"formula": "SrCa7Mn6Ti2O20", "space_group": "P1", "property": "Bader charges", "method": {"name": "r²SCAN+U (U = 1.7 eV on Mn and 1.4 eV on Ti), with Bader's analysis of the density", "program": "our DFT code", "known_error": "In our tests on over 100 crystals, our DFT code's and VASP's mean charges of an element differed by 0.01 e in the median, and by about 0.3 e at most, in perchlorates, where our DFT code's match a calculation with all the electrons."}, "notes": ["Sites are numbered by element in the order of the structure's list, and are given only where an element's atoms differ by 0.05 e or more.", "A Bader charge is not an oxidation state: in a salt it's usually smaller, and in an alloy it also counts how the atoms share the space.", "Our own script averages the atoms' charges, and gives any maximum of the density on a bond between two like atoms of a non-metal or metalloid to those atoms.", "Electrons between the atoms, as in an electride, count as an atom's unless the density has a maximum there.", "The remaining notes are on the crystal's structure and ground state.", "r²SCAN+U can choose the wrong magnetic order, or give one to a crystal that really has none."], "caution": "The crystal's structure or ground state is in some doubt; see the notes after the results.", "structure": {"cell": {"a": 7.671, "b": 7.75, "c": 7.851, "alpha": 90.64, "beta": 90.05, "gamma": 90.51}, "sites": [["Sr", "1a", 0.0034, 0.0026, -0.007], ["Ca", "1a", 0.4851, 0.4911, 0.0113], ["Ca", "1a", 0.5117, 0.5008, 0.5826], ["Ca", "1a", 0.5114, 0.0191, 0.5803], ["Ca", "1a", 0.5239, -0.0012, 0.0286], ["Ca", "1a", 0.9453, -0.0235, 0.5276], ["Ca", "1a", 0.9531, 0.4857, 0.5819], ["Ca", "1a", 0.9433, 0.4885, 0.0206], ["Mn", "1a", 0.2396, 0.7428, 0.7595], ["Mn", "1a", 0.2439, 0.2457, 0.7565], ["Mn", "1a", 0.7186, 0.7429, 0.2863], ["Mn", "1a", 0.7389, 0.2448, 0.7995], ["Mn", "1a", 0.7406, 0.7478, 0.7832], ["Mn", "1a", 0.7336, 0.2467, 0.2948], ["Ti", "1a", 0.2207, 0.2591, 0.2956], ["Ti", "1a", 0.2261, 0.6963, 0.2711], ["O", "1a", 0.002, 0.2218, 0.3599], ["O", "1a", 0.0107, 0.7799, 0.221], ["O", "1a", 0.2023, 0.991, 0.7149], ["O", "1a", 0.2133, 0.4711, 0.1803], ["O", "1a", 0.2383, 0.6762, 0.4968], ["O", "1a", 0.2763, 0.1071, 0.1341], ["O", "1a", 0.2813, 0.4964, 0.7918], ["O", "1a", 0.346, 0.2603, 0.489], ["O", "1a", 0.4333, 0.7526, 0.1761], ["O", "1a", 0.4904, 0.214, 0.8217], ["O", "1a", 0.4907, 0.7858, 0.7913], ["O", "1a", 0.683, 0.003, 0.3245], ["O", "1a", 0.7155, 0.2854, 0.5402], ["O", "1a", 0.7105, 0.5068, 0.8264], ["O", "1a", 0.7091, 0.4884, 0.2317], ["O", "1a", 0.7596, 0.7068, 0.5327], ["O", "1a", 0.7684, 0.9898, 0.7628], ["O", "1a", 0.7601, 0.2053, 0.0555], ["O", "1a", 0.9912, 0.7123, 0.8239], ["O", "1a", 0.9918, 0.2822, 0.7956]], "relaxed_in": "r²SCAN+U (U = 1.7 eV on Mn and 1.4 eV on Ti)", "starting_structure": "a calculated one from the Materials Project"}, "values": {"mean_charges_e": {"Sr": 1.59, "Ca": 1.59, "Mn": 1.65, "Ti": 2.22, "O": -1.35}, "charges_of_unlike_sites_e": {"Mn1": 1.67, "Mn2": 1.64, "Mn3": 1.43, "Mn4": 1.77, "Mn5": 1.63, "Mn6": 1.72, "O1": -1.31, "O2": -1.36, "O3": -1.36, "O4": -1.34, "O5": -1.32, "O6": -1.31, "O7": -1.33, "O8": -1.34, "O9": -1.34, "O10": -1.33, "O11": -1.35, "O12": -1.39, "O13": -1.35, "O14": -1.37, "O15": -1.4, "O16": -1.42, "O17": -1.35, "O18": -1.34, "O19": -1.36, "O20": -1.35}, "mean_basin_volumes_Å3": {"Sr": 16.2, "Ca": 12.1, "Mn": 9.8, "Ti": 8.4, "O": 14.5}}, "ground_state": {"method": "r²SCAN+U", "program": "our DFT code", "energy_above_hull_meV_per_atom": 99, "magnetic_order": "ferrimagnetic", "kind_of_order_is_decided_in_this_method": false}, "notes_on_the_results": {"notes": ["The remaining notes are on the crystal's structure and ground state.", "The crystal comes out as a metal with its U, which suits insulators: a U favours moments, and an order of charges or orbitals that would open a gap can be missed."]}, "run_times": {"this_property": ["Our DFT code, r²SCAN+U single point with Bader charges (36 atoms, 200 k-points, spin-polarised): 13 min on 16 vCPUs (AMD EPYC)."]}}